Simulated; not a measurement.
{"formula": "Ti8CO4", "space_group": "P-4m2", "property": "electric field gradients and quadrupole couplings", "method": {"name": "r²SCAN", "program": "dft", "known_error": "In our tests on 74 crystals, 83 quadrupole couplings of various elements lay typically 10% from the measured ones, and within 25% four times in five, though small ones can be far off."}, "notes": ["The gradients are for atoms at rest. Vzz is the tensor's principal value of largest size. A coupling is the size of eQVzz/h, for the isotope's tabulated quadrupole moment Q (Stone, IAEA, INDC(NDS)-0833, 2021). A site's number counts its element's sites in the structure's order."], "caution": "Some of these results are doubtful; see the notes after them.", "values": {"sites": {"Ti1": {"Vzz_1e21_V_per_m2": -3.81, "asymmetry": 0.54, "Vzz_axis": "along c (towards a neighbouring C)", "isotope": "49Ti", "quadrupole_coupling_size_MHz": 22.7, "highest_NQR_line_MHz": 4.72}, "Ti2": {"Vzz_1e21_V_per_m2": -3.18, "asymmetry": 0.44, "Vzz_axis": "at right angles to c", "isotope": "49Ti", "quadrupole_coupling_size_MHz": 19.0, "highest_NQR_line_MHz": 3.99}, "Ti3": {"Vzz_1e21_V_per_m2": -7.21, "asymmetry": 0.61, "Vzz_axis": "at right angles to c (towards a neighbouring C)", "isotope": "49Ti", "quadrupole_coupling_size_MHz": 43.0, "highest_NQR_line_MHz": 8.87}, "Ti4": {"Vzz_1e21_V_per_m2": -0.62, "asymmetry": 0.88, "Vzz_axis": "along c (towards a neighbouring O)", "isotope": "49Ti", "quadrupole_coupling_size_MHz": 3.73, "highest_NQR_line_MHz": 0.733}, "C": {"Vzz_1e21_V_per_m2": -0.4, "asymmetry": 0.0}, "O1": {"Vzz_1e21_V_per_m2": -0.62, "asymmetry": 0.0, "isotope": "17O", "quadrupole_coupling_size_MHz": 0.383, "highest_NQR_line_MHz": 0.115}, "O2": {"Vzz_1e21_V_per_m2": -0.42, "asymmetry": 0.0, "isotope": "17O", "quadrupole_coupling_size_MHz": 0.26, "highest_NQR_line_MHz": 0.078}, "O3": {"Vzz_1e21_V_per_m2": -0.83, "asymmetry": 0.94, "isotope": "17O", "quadrupole_coupling_size_MHz": 0.516, "highest_NQR_line_MHz": 0.138}}}, "structure": {"cell": {"a": 4.23, "c": 8.37}, "sites": [["Ti", "2e", 0, 0, 0.2499], ["Ti", "2f", 0.5, 0.5, 0.2564], ["Ti", "2g", 0, 0.5, 0.0033], ["Ti", "2g", 0, 0.5, 0.5003], ["C", "1a", 0, 0, 0], ["O", "1b", 0.5, 0.5, 0], ["O", "1c", 0.5, 0.5, 0.5], ["O", "2g", 0, 0.5, 0.2509]], "relaxed_in": "r²SCAN", "starting_structure": "a calculated one, made by putting other elements into a structure from the Materials Project or the Crystallography Open Database and relaxing it with the learned potential PET-OMat"}, "ground_state": {"method": "r²SCAN", "program": "dft", "energy_above_hull_meV_per_atom": 106, "magnetic_order": "none"}, "notes_on_the_results": {"notes": ["At C, O1, O2 and O3, a coarser mesh of k-points may change the gradient by up to a quarter, or by 0.04 × 10²¹ V/m² where it is small.", "Where the asymmetry is near 1, Vzz's sign and axis say little."]}, "run_times": {"this_property": ["r²SCAN single point with electric field gradients (13 atoms, 1,210 k-points): 13 s on 16 vCPUs (AMD EPYC).", "r²SCAN single point with electric field gradients (13 atoms, 576 k-points): 28 s on 4 vCPUs (AMD EPYC).", "Together these used 5.3 vCPU-minutes."]}}